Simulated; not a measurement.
{"formula": "MgScO(BO3)", "space_group": "Pnma", "property": "orbital make-up of the electronic states", "method": {"name": "r²SCAN, with Löwdin's projections of the states", "program": "our DFT code", "known_error": "In our tests on 61 crystals, our DFT code and VASP agreed within 0.05 eV on a centre and 1 point on a share nine times in ten, but another choice of orbitals often changes a share by 10 to 60% of itself, and typically moves a centre by 0.1 eV, or by 0.3 for an early metal's d and 0.7 for a metal's p."}, "notes": ["Our DFT code projects the states on free atoms' orbitals, made orthogonal by Löwdin's method, and our own script averages over energy, so counts and shares are approximate.", "A shell's centre is the mean energy of the middle 80% of its filled states, over all its element's atoms, and its marks are the means around their 10% and 90% points. Its count includes its share of the bonds, so a formally empty shell has one too.", "What a shell has below the lowest energy that is counted, as in the 2s bands of N, O and F, is left out, so its count can be short.", "Energies are from the valence-band top, and states are counted down to −12 eV. A shell may have gaps between its marks, so its centre is a mean and needn't be a level. Weight in a distant band can pull a mark far out, and the centre too.", "The shares of the highest filled and the lowest empty state are means over any states that are degenerate with them. Those within 0.3 eV can differ, since a flatter band nearby can outweigh that state.", "The rest of the states lies in shells that aren't named, such as most elements' outer s, or in no orbital, as between the atoms. Most metals' empty p shells aren't projected on, so their neighbours' counts and shares take in part of that weight.", "The d shell of Sc is wide enough to take in part of the neighbours' states, so its weight in the filled states can be too high.", "The remaining notes are on the crystal's structure and ground state.", "The gap in r²SCAN is typically 20 to 30% too narrow, by our tests."], "caution": "The crystal's structure or ground state is in some doubt; see the notes after the results.", "structure": {"cell": {"a": 9.483, "b": 3.23, "c": 9.336}, "sites": [["Mg", "4c", 0.0961, 0.25, 0.1889], ["Sc", "4c", 0.112, 0.25, 0.5887], ["B", "4c", 0.1785, 0.25, 0.8759], ["O", "4c", 0.0139, 0.25, 0.3878], ["O", "4c", 0.0367, 0.25, 0.8502], ["O", "4c", 0.234, 0.25, 0.0129], ["O", "4c", 0.2655, 0.25, 0.756]], "relaxed_in": "r²SCAN", "starting_structure": "a calculated one from the Open Quantum Materials Database"}, "values": {"filled_shells": {"Sc 3d": {"electrons_per_atom": 1.2, "centre_eV": -2.5, "lower_mark_eV": -4.9, "upper_mark_eV": -0.9}, "B 2p": {"electrons_per_atom": 1.0, "centre_eV": -4.38, "lower_mark_eV": -5.4, "upper_mark_eV": -2.9}, "O 2p": {"electrons_per_atom": 5.1, "centre_eV": -2.47, "lower_mark_eV": -5.4, "upper_mark_eV": -0.6}}, "shares_within_0.3_eV_of_the_valence_band_top_percent": {"O 2p": 95, "Sc 3d": 3, "the rest": 2}, "shares_within_0.3_eV_of_the_conduction_band_bottom_percent": {"Sc 3d": 87, "O 2p": 7, "B 2p": 1, "the rest": 5}, "shares_of_the_highest_filled_state_percent": {"O 2p": 96, "Sc 3d": 2, "the rest": 1}, "shares_of_the_lowest_empty_state_percent": {"Sc 3d": 78, "O 2p": 7, "the rest": 15}}, "ground_state": {"method": "r²SCAN", "program": "our DFT code", "energy_above_hull_meV_per_atom": 0, "magnetic_order": "none"}, "notes_on_the_results": {"notes": ["The remaining notes are on the crystal's structure and ground state.", "Learned potentials relaxed some other structures of this formula and put them higher, and DFT didn't calculate them, so one may still be lower."]}, "run_times": {"this_property": ["Our DFT code, r²SCAN single point with density of states (28 atoms, 72 k-points, 612-point k-mesh for the density of states): 36 s on 16 vCPUs (AMD EPYC)."]}}